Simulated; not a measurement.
{"formula": "MgMnP2O7", "space_group": "P2_1/c", "property": "Bader charges", "method": {"name": "r²SCAN+U (U = 1.7 eV on Mn), with Bader's analysis of the density", "program": "our DFT code", "known_error": "In our tests on over 100 crystals, our DFT code's and VASP's mean charges of an element differed by 0.01 e in the median, and by about 0.3 e at most, in perchlorates, where our DFT code's match a calculation with all the electrons."}, "notes": ["Sites are numbered by element in the order of the structure's list, and are given only where an element's atoms differ by 0.05 e or more.", "A Bader charge is not an oxidation state: in a salt it's usually smaller, and in an alloy it also counts how the atoms share the space.", "Our own script averages the atoms' charges, and gives any maximum of the density on a bond between two like atoms of a non-metal or metalloid to those atoms.", "The remaining notes are on the crystal's structure and ground state.", "In our tests on oxides of divalent Mn or Ni, the gap in r²SCAN with a U was mostly too narrow, by up to 1.8 eV.", "r²SCAN+U can choose the wrong magnetic order, or give one to a crystal that really has none."], "values": {"mean_charges_e": {"Mg": 1.78, "Mn": 1.62, "P": 3.9, "O": -1.6}, "charges_of_unlike_sites_e": {"O1": -1.6, "O2": -1.6, "O3": -1.6, "O4": -1.62, "O5": -1.6, "O6": -1.61, "O7": -1.56}, "mean_basin_volumes_Å3": {"Mg": 5.1, "Mn": 10.4, "P": 2.7, "O": 14.9}}, "structure": {"cell": {"a": 7.043, "b": 8.491, "c": 9.107, "beta": 112.9}, "sites": [["Mg", "4e", 0.1967, 0.0607, 0.3173], ["Mn", "4e", 0.2638, 0.0685, 0.8952], ["P", "4e", 0.0301, 0.72, 0.9663], ["P", "4e", 0.4352, 0.7355, 0.2533], ["O", "4e", 0.0114, 0.0889, 0.656], ["O", "4e", 0.0404, 0.6183, 0.3961], ["O", "4e", 0.1226, 0.2231, 0.4523], ["O", "4e", 0.25, 0.6719, 0.0953], ["O", "4e", 0.3811, 0.2377, 0.296], ["O", "4e", 0.3765, 0.6064, 0.7956], ["O", "4e", 0.4651, 0.6096, 0.3801]], "relaxed_in": "r²SCAN+U (U = 1.7 eV on Mn)", "starting_structure": "a calculated one from the Materials Project"}, "ground_state": {"method": "r²SCAN+U", "program": "our DFT code", "energy_above_hull_meV_per_atom": 5, "magnetic_order": "antiferromagnetic"}, "notes_on_the_results": {"notes": ["The remaining notes are on the crystal's structure and ground state.", "The crystal lies 5 meV per atom above another structure of this formula, one from the Materials Project in space group C2."]}, "run_times": {"this_property": ["Our DFT code, r²SCAN+U single point with Bader charges (44 atoms, 72 k-points, spin-polarised): 1.9 min on 16 vCPUs (AMD EPYC)."]}}